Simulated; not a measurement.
{"formula": "Sr4MgZn", "space_group": "P4/mmm", "property": "surface energy and work function", "of": {"face": "(0 0 1)", "terminations": ["Sr, with Zn at 1.84 Å beneath it as cut", "Sr, with Mg at 2.17 Å beneath it as cut"]}, "method": {"name": "r²SCAN on a slab", "program": "dft", "known_error": "In our r²SCAN tests, work functions were 0.2 eV too low on average and up to 0.7 (37 faces of 16 crystals), and five elements' mean surface energies within 21% of measurement; compounds' are untested."}, "notes": ["The surface stress is rough: in our test on one face of a metal, it went from 0.8 to 1.9 N/m with the mesh and the thickness.", "The cut breaks 24.3 Sr–Sr (4.40 Å) bonds per nm², for the two new faces together.", "The slab's two sides differ, so its energy and stress are their means, and any pair of numbers is in the order of the terminations.", "The slab is bare and stoichiometric. A learned potential (PET-OMat) chose its cut and starting positions, from which r²SCAN relaxed it, with its middle held. A reconstruction may have been missed, and no other thickness was tried."], "caution": "Some of these results are doubtful; see the notes after them.", "values": {"mean_surface_energy_J_per_m2": 0.36, "work_function_eV": [2.77, 2.68], "mean_tensile_surface_stress_averaged_over_directions_N_per_m": 0.2, "outer_atoms_move_out_from_slab_middle_A": [{"Sr": -0.03}, {"Sr": -0.07}]}, "structure": {"cell": {"a": 4.055, "c": 14.702}, "sites": [["Sr", "2g", 0, 0, 0.3745], ["Sr", "2h", 0.5, 0.5, 0.1475], ["Mg", "1a", 0, 0, 0], ["Zn", "1d", 0.5, 0.5, 0.5]], "relaxed_in": "r²SCAN", "starting_structure": "a calculated one from the Open Quantum Materials Database", "slab": {"atoms": 6, "thickness_A": 14.7, "surface_cell": {"a": 4.05, "b": 4.05, "gamma": 90.0}}}, "ground_state": {"method": "r²SCAN", "program": "dft", "energy_above_hull_meV_per_atom": 25, "magnetic_order": "none"}, "notes_on_the_results": {"notes": ["The atoms of so soft a crystal can stay where the learned potential left them, with forces under the limit, so the outer atoms' moves are unsure."]}, "run_times": {"this_property": ["The learned potential PET-OMat, first guess at the structure, which DFT may not use (6 atoms): 9 s on 4 vCPUs (AMD EPYC).", "The learned potential PET-OMat, screening and relaxations of candidate slabs, 3 runs (at most 112 atoms): from 55 s (1 face) to 4.2 min (13 faces) on 16 vCPUs, summing to 6.3 min.", "r²SCAN relaxation in a fixed cell (6 atoms, 81 k-points, cell with vacuum, 3 steps): 30 s on 4 vCPUs (Intel Xeon).", "r²SCAN relaxation in a fixed cell, 3 runs (cell with vacuum): from 27 s (24 atoms, 27 k-points, 4 steps) to 2.6 min (48 atoms, 18 k-points, 6 steps) on 16 vCPUs, summing to 5.6 min.", "r²SCAN single point, 4 runs (6 atoms): from 32 s (980 k-points) to 72 s (952 k-points) on 4 vCPUs (Intel Xeon), summing to 3.4 min.", "r²SCAN single point, 4 runs: from 15 s (12 atoms, 448 k-points) to 2.4 min (24 atoms, 56 k-points, cell with vacuum) on 16 vCPUs, summing to 5.0 min.", "Together these used 4.8 vCPU-hours.", "These runs were for 4 cuts of its faces together."]}}